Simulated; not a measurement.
{"formula": "BaFe2P4", "space_group": "I4/mmm", "property": "plasma frequency and Fermi velocity", "method": {"name": "r²SCAN", "program": "The DFT code and BoltzTraP2 26.3.1", "known_error": "In our tests on 28 metals, its plasma frequencies missed the measured ones by 13% in the median and were mostly too high, most of all in the magnets Fe and FeSn, at 1.7 and 2.6 times the measured."}, "notes": ["BoltzTraP2 interpolated the bands from 1384 irreducible k-points. The sums over the Fermi surface are at 300 K, without spin–orbit coupling. The plasma frequency is Drude's, unscreened. All electrons are taken to have one mean free path λ, which isn't calculated. Correlations that make electrons heavier are left out.", "These are the figures of the magnetic order that is given, and can change much with that order.", "The remaining notes are on the crystal's structure and ground state.", "r²SCAN puts the magnetic metals Cr, Fe and Co too low in energy beside many of their compounds, so one that has been made can seem unstable, most of all where that element is among its competing phases.", "r²SCAN can give a metal moments that are too large, or that the real one lacks, and can choose the wrong order."], "caution": "The crystal's structure or ground state is in some doubt; see the notes after the results.", "structure": {"cell": {"a": 6.692, "c": 5.564}, "sites": [["Ba", "2a", 0, 0, 0], ["Fe", "4d", 0, 0.5, 0.25], ["P", "8j", 0.2515, 0.5, 0]], "relaxed_in": "r²SCAN", "starting_structure": "a calculated one from the Alexandria database"}, "values": {"plasma_frequency_eV": 2.72, "rms_fermi_velocity_1e5_m_per_s": 2.66, "resistivity_times_mean_free_path_1e-16_ohm_m2": 21.2, "lowest_plasma_frequency_eV": 2.55, "highest_plasma_frequency_eV": 2.81, "resistivity_times_mean_free_path_along_best_axis_1e-16_ohm_m2": 19.2, "resistivity_times_mean_free_path_along_worst_axis_1e-16_ohm_m2": 27.1}, "ground_state": {"method": "r²SCAN", "program": "dft", "energy_above_hull_meV_per_atom": 118, "magnetic_order": "antiferromagnetic", "kind_of_order_is_decided_in_this_method": false}, "notes_on_the_results": {"notes": ["The plasma frequency is 2.81 eV in the ab plane and 2.55 along c, with a root mean square of 2.72. On their own k-mesh, these sums have 0.71 states per eV and atom at the Fermi level.", "The resistivity times λ is 19.2 × 10⁻¹⁶ Ω m² in the ab plane and 27.1 along c, with a harmonic mean of 21.2.", "The remaining notes are on the crystal's structure and ground state.", "The magnetic order is undecided, since the lowest states are too close to rank with confidence."]}, "run_times": {"this_property": ["r²SCAN single point with band energies, 10 runs (14 atoms, 360 k-points, spin-polarised): from 8 s (bands at 42 k-points) to 52 s (bands at 320 k-points) on 16 vCPUs, summing to 4.0 min.", "BoltzTraP2, band interpolation and Boltzmann transport, 5 runs (14 atoms, 10 bands): from 4 s (42 irreducible k-points) to 19 s (1,384 irreducible k-points) on 4 vCPUs (AMD EPYC), summing to 37 s.", "Together these used 67 vCPU-minutes."]}}